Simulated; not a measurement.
{"formula": "TaC", "space_group": "Fm-3m", "property": "plasma frequency and Fermi velocity", "method": {"name": "r²SCAN", "program": "The DFT code and BoltzTraP2 26.3.1", "known_error": "In our tests on 28 metals, its plasma frequencies missed the measured ones by 13% in the median and were mostly too high, most of all in the magnets Fe and FeSn, at 1.7 and 2.6 times the measured."}, "notes": ["BoltzTraP2 interpolated the bands from 286 irreducible k-points. The sums over the Fermi surface are at 300 K, without spin–orbit coupling. The plasma frequency is Drude's, unscreened. All electrons are taken to have one mean free path λ, which isn't calculated. Correlations that make electrons heavier are left out."], "values": {"plasma_frequency_eV": 8.48, "rms_fermi_velocity_1e5_m_per_s": 10.1, "resistivity_times_mean_free_path_1e-16_ohm_m2": 6.96}, "measured": ["Measured: plasma energy 7.9 eV (fit to optical phase data)."], "structure": {"cell": {"a": 4.462}, "sites": [["Ta", "4a", 0, 0, 0], ["C", "4b", 0.5, 0.5, 0.5]], "relaxed_in": "r²SCAN", "starting_structure": "a measured one from the Crystallography Open Database"}, "ground_state": {"method": "r²SCAN", "program": "dft", "energy_above_hull_meV_per_atom": 0, "magnetic_order": "none"}, "run_times": {"this_property": ["r²SCAN single point with band energies, 3 runs (2 atoms, 2,000 k-points): from 1 s (bands at 320 k-points) to 2 s (bands at 286 k-points) on 4 vCPUs (AMD EPYC), summing to 5 s.", "BoltzTraP2, band interpolation and Boltzmann transport, 2 runs (2 atoms, 3 bands): 7 s (286 irreducible k-points) and 8 s (120 irreducible k-points) on 4 vCPUs (Intel Xeon).", "Together these used 80 vCPU-seconds."]}}